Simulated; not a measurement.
{"formula": "LaPt2Zn3", "space_group": "P6/mmm", "property": "electric field gradients and quadrupole couplings", "method": {"name": "r²SCAN", "program": "dft", "known_error": "These runs use's own PAW data, which differ from the ground state's."}, "notes": ["The gradients are for atoms at rest. Vzz is the tensor's principal value of largest size. A coupling is the size of eQVzz/h, for the isotope's tabulated quadrupole moment Q (Stone, IAEA, INDC(NDS)-0833, 2021).", "Spin–orbit coupling is left out, which can move the gradients at and beside Pt. In our tests it moved some heavy elements' by next to nothing, and Bi's in Bi₂Se₃ by over half.", "We haven't compared a gradient at Pt with measurement, so the known error doesn't cover it."], "caution": "Some of these results are doubtful; see the notes after them.", "structure": {"cell": {"a": 5.461, "c": 4.21}, "sites": [["La", "1a", 0, 0, 0], ["Pt", "2c", "1/3", "2/3", 0], ["Zn", "3g", 0.5, 0, 0.5]], "relaxed_in": "r²SCAN", "starting_structure": "a calculated one from the Open Quantum Materials Database"}, "values": {"sites": {"La": {"Vzz_1e21_V_per_m2": 26.6, "asymmetry": 0.0, "isotope": "139La", "quadrupole_coupling_size_MHz": 133, "highest_NQR_line_MHz": 28.4}, "Pt": {"Vzz_1e21_V_per_m2": 0.65, "asymmetry": 0.0, "Vzz_axis": "along c"}, "Zn": {"Vzz_1e21_V_per_m2": 8.19, "asymmetry": 0.59, "isotope": "67Zn", "quadrupole_coupling_size_MHz": 24.1, "highest_NQR_line_MHz": 6.84}}}, "ground_state": {"method": "r²SCAN", "program": "dft", "energy_above_hull_meV_per_atom": 29, "magnetic_order": "none"}, "notes_on_the_results": {"notes": ["By Löwdin's projections in the DFT code, Pt's d orbitals hold 9.23 electrons, and dxy + dx²−y² − (dxz + dyz)/2 − dz² is +0.03, with z along the axis of Vzz. These counts move charge from anions to cations, so they compare only between sites with like neighbours, and to about 0.03 electron. A positive imbalance makes Vzz more positive, but uneven p orbitals, which aren't counted, often outweigh it.", "The gradient at Pt is what is left of large parts that cancel.", "At La and Zn, a coarser mesh of k-points may change the gradient by up to a quarter, or by 0.04 × 10²¹ V/m² where it is small."]}, "run_times": {"this_property": ["r²SCAN single point with electric field gradients (6 atoms, 4,500 k-points): 56 s on 4 vCPUs (Intel Xeon).", "r²SCAN single point with electric field gradients on a coarser k-mesh as a check (6 atoms, 2,160 k-points): 16 s on 4 vCPUs (Intel Xeon).", "r²SCAN single point (6 atoms, 972 k-points): 17 s on 4 vCPUs (AMD EPYC).", "Together these used 5.9 vCPU-minutes."]}}